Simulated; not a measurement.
{"formula": "InAl3As4", "space_group": "P-43m", "property": "point defect", "of": {"defect": "Al on In's site"}, "method": {"name": "r²SCAN supercell at one k-point, searched from several starting structures in PBEsol, corrected for its size, and set against HSE06's band edges, with the energies of the states that are stable or nearly so from a larger supercell of 96 atoms", "program": "VASP 6.6.1, with our DFT code for the band edges and the permittivity, and pydefect 0.10.1 for the correction", "known_error": "This sort of defect wasn't checked systematically, but donors' levels deeper than 0.1 eV were 0.4 eV from measured ones on average, and anion vacancies' 0.6 eV; formation energies were 0.5 eV off for Schottky and Frenkel pairs, nearly all in halides, and a like calculation of neutral oxygen vacancies was 0.8 eV off; those tests had no larger supercell."}, "notes": ["An electron that might trap itself beside it wasn't sought. Only the nearest neighbours are listed, so longer bonds may be left out.", "The remaining notes are on the crystal's structure and ground state.", "The gap in r²SCAN is typically 20 to 30% too narrow, by our tests."], "caution": "Some of these results are doubtful; see the notes after them.", "values": {"host_band_gap_eV": 2.18, "stable_charges": [0], "transition_levels": [], "formation_energy_with_fermi_level_at_valence_band_top_eV": {"0": -0.06}, "formation_energy_with_fermi_level_in_mid_gap_eV": -0.06, "growth_for_these_energies": {"favours_the_defect": "most", "chemical_potentials_from_elements_at_0_K_eV": {"Al": -0.47, "In": 0.0}, "in_equilibrium_with": ["the phases into which the crystal would decompose, in its place", "solid AlAs from the Materials Project"]}}, "structure": {"cell": {"a": 5.78}, "sites": [["In", "1a", 0, 0, 0], ["Al", "3c", 0, 0.5, 0.5], ["As", "4e", 0.2606, 0.2606, 0.2606]], "relaxed_in": "r²SCAN", "starting_structure": "an ordered model of a disordered alloy, made by putting other elements into a structure from the Materials Project or the Crystallography Open Database and relaxing it with the learned potential PET-OMat"}, "ground_state": {"method": "r²SCAN", "program": "our DFT code", "energy_above_hull_meV_per_atom": 11, "magnetic_order": "none"}, "notes_on_the_results": {"notes": ["Charges from +2 to −2 were calculated, in a supercell of 48 atoms whose images lie 10.0 Å apart. There, at one mean-value k-point, away from Γ, VASP relaxed 13 defect structures with PBEsol, and then, with r²SCAN, the best at each charge that the defect held. A relaxation stops, often at its first step in the second functional, once it is predicted to gain under 4 meV more in the first or 8 meV in the second, and that gain is counted. One that runs out of steps may have up to 50 meV left. The size correction (after Kumagai and Oba) uses a static permittivity of 11.2.", "Aligned by the mean electrostatic potential, HSE06's valence-band top lies 0.21 eV below r²SCAN's, and its conduction-band bottom 0.08 eV above r²SCAN's, whose gap is 1.88 eV with the supercell's settings. Unless it is said below, a deep level stays put while those edges move, so its depth changes by that edge's shift.", "With r²SCAN, VASP also relaxed the states that are stable or nearly so in a larger supercell, of 96 atoms whose images lie 14.2 Å apart, and corrected them likewise. That changed their energies by +0.01 eV at 0. The results include those changes, while the structures and any other state's energy are the first cell's. Counting from the valence-band top, the first cell alone gave no level in the gap.", "The defect is neutral at every Fermi level, with no level in the gap.", "At a charge of 0, it has 4 As at 2.46 Å, where In had 4 As at 2.61 Å.", "These energies put the crystal 11 meV per atom above its competing phases of other formulas, which is within the functional's error, so it is taken as level with them, which narrows the chemical potentials' range or fixes them.", "With the Fermi level at the valence-band top, the formation energy is 1.72 eV at a charge of +2. By these runs that charge is never stable, and in a larger cell the defect may not keep it.", "When neutral it costs about nothing, so it mixes freely with the host."]}, "run_times": {"this_property": ["Our DFT code, r²SCAN single point (8 atoms, 54 k-points): 5 s on 4 vCPUs (AMD EPYC).", "Our DFT code, HSE06 single point (8 atoms, 54 k-points): 14 s on 16 vCPUs (AMD EPYC).", "Our DFT code, r²SCAN single point with band energies (8 atoms, 5×5×5 k-mesh, bands at 4 k-points): 5 s on 4 vCPUs (AMD EPYC).", "Our DFT code, r²SCAN DFPT Γ-point phonons, permittivity and Born charges with their ground state (8 atoms, 5×5×5 k-mesh, further k-points of its own for the field's response): 29 s on 16 vCPUs (AMD EPYC).", "pydefect, finite-size charge corrections, 13 runs: 2 to 3 s each on 4 vCPUs (AMD EPYC), summing to 37 s.", "Its runs, timed or not, include those on the perfect crystal, and any on an element, but not those behind its hull of competing phases."]}}